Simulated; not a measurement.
{"formula": "Ti3VIn2N2", "space_group": "P3m1", "property": "plasma frequency and Fermi velocity", "method": {"name": "r²SCAN", "program": "The DFT code and BoltzTraP2 26.3.1", "known_error": "In our tests on 28 metals, its plasma frequencies missed the measured ones by 13% in the median and were mostly too high, most of all in the magnets Fe and FeSn, at 1.7 and 2.6 times the measured."}, "notes": ["BoltzTraP2 interpolated the bands from 671 irreducible k-points. The sums over the Fermi surface are at 300 K, without spin–orbit coupling, averaged over magnetic domains. The plasma frequency is Drude's, unscreened. All electrons are taken to have one mean free path λ, which isn't calculated. Correlations that make electrons heavier are left out.", "These are the figures of the magnetic order that is given, and can change much with that order.", "The remaining notes are on the crystal's structure and ground state.", "r²SCAN can give a metal moments that are too large, or that the real one lacks, and can choose the wrong order."], "caution": "The crystal's structure or ground state is in some doubt; see the notes after the results.", "structure": {"cell": {"a": 3.052, "c": 13.914}, "sites": [["Ti", "1a", 0, 0, 0], ["Ti", "1a", 0, 0, 0.3444], ["Ti", "1b", "1/3", "2/3", 0.5071], ["V", "1b", "1/3", "2/3", 0.8455], ["In", "1a", 0, 0, 0.6792], ["In", "1b", "1/3", "2/3", 0.1725], ["N", "1c", "2/3", "1/3", 0.4255], ["N", "1c", "2/3", "1/3", 0.922]], "relaxed_in": "r²SCAN", "starting_structure": "a calculated one from the Open Quantum Materials Database"}, "values": {"plasma_frequency_eV": 2.23, "rms_fermi_velocity_1e5_m_per_s": 2.45, "resistivity_times_mean_free_path_1e-16_ohm_m2": 27.3, "lowest_plasma_frequency_eV": 1.34, "highest_plasma_frequency_eV": 2.56, "resistivity_times_mean_free_path_along_best_axis_1e-16_ohm_m2": 21.7, "resistivity_times_mean_free_path_along_worst_axis_1e-16_ohm_m2": 56.3}, "ground_state": {"method": "r²SCAN", "program": "dft", "energy_above_hull_meV_per_atom": 38, "magnetic_order": "antiferromagnetic"}, "notes_on_the_results": {"notes": ["The plasma frequency is 2.56 eV in the ab plane and 1.34 along c, with a root mean square of 2.23. On their own k-mesh, these sums have 0.45 states per eV and atom at the Fermi level.", "The resistivity times λ is 21.7 × 10⁻¹⁶ Ω m² in the ab plane and 56.3 along c, with a harmonic mean of 27.3.", "The remaining notes are on the crystal's structure and ground state.", "A non-collinear magnetic order, of which none was calculated, is likely to be lower.", "Against the structure on which the magnetic orders were first compared, the lowest one's relaxation strains the crystal by up to 1.1%."]}, "run_times": {"this_property": ["r²SCAN single point with band energies, 5 runs (16 atoms, 384 k-points, spin-polarised): from 49 s (bands at 98 k-points) to 1.8 min (bands at 320 k-points) on 16 vCPUs (AMD EPYC), summing to 6.8 min.", "BoltzTraP2, band interpolation and Boltzmann transport, 3 runs (16 atoms, 16 bands): from 3 s (98 irreducible k-points) to 5 s (671 irreducible k-points) on 4 vCPUs (AMD EPYC), summing to 12 s.", "Together these used 1.8 vCPU-hours."]}}